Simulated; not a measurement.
{"compound": "Zr2(C12H22N2Si2)2(NMe2)4", "formula": "C32H68N8Si4Zr2", "g_per_mol": 859.7, "ligands_with_charges_guessed_from_their_bond_lengths": {"C12H22N2Si2": "bound by 2 C and 2 N", "NMe2": "C[N-]C, bound 2 by 1 N, 2 by 1 N to 2 metal atoms"}, "crystal": "The start is a measured structure (at 173 K, Danièle et al., 2001, doi:10.1039/b006596j; COD 7010169). As it's used here, it's in C2/c and is made of molecules, with 2 C32H68N8Si4Zr2 in a primitive cell.", "method": "Plane-wave PAW DFT in VASP 6.6.1, at 520 eV, without spin–orbit coupling. rev-vdW-DF2 relaxed the crystal, with its cell and in its starting symmetry unless a mode at Γ proved clearly unstable, and the free molecule. r²SCAN-D4, r²SCAN+rVV10 and, in all but the dearest crystals, PBE0-D4 are single points on those structures. The compound is taken to stay this crystal and to evaporate whole: melting, other crystal forms, the loss of a ligand and decomposition weren't calculated, so a value doesn't show that it can be sublimed. Each molecule is in a cube that keeps it over 9 Å from its images, with a dipole correction. The crystal's k-mesh is 2×2×1 for its energies, in a primitive cell of 10.1×13.7×17.8 Å, and repeats over at least 10.5 Å for its relaxation. PBE0's exact exchange is cut off at 7 Å in both phases. No other size of molecule was tried in the vapour. Its vibrations weren't calculated, so it has no vapour pressure, and the crystal's stability is untested.", "known_errors": ["In a check against measurements, rev-vdW-DF2 met our marks for enthalpies and temperatures, but missed our mark for changes between like compounds. They're mostly halides, carbonyls, cyclopentadienyls and β-diketonates, with no amide or alkoxide. Some vibrations, single points and gases' shapes were redone after its first scores.", "On 69 measured crystals the enthalpy's mean error was 13% in rev-vdW-DF2, 13% in r²SCAN-D4, 19% in r²SCAN+rVV10 and 11% in PBE0-D4, with biases of +8%, +3%, +17% and +3%. Part of that is the measurements', as two of one compound differ by 13% on average, in the 39 that have several. In rev-vdW-DF2 the change between 92 like pairs was off by 14 kJ/mol (81% of its mean size), with the right sign in 40 of the 53 changes of 10 kJ/mol or more.", "On 29, the kelvins at which a measured pressure is reached were off by 8%, 12%, 8% and 12%, in that order of methods, and the pressures by a mean 1.0, 1.6, 1.0 and 1.7 powers of ten. For the 16 metal-organics, hypothetical packings included, log10 of the calculated pressure over the measured one averaged +1.2, +1.9, +0.1 and +2.4, and 9 M(acac)3's entropies of sublimation were 12 to 20% too high, which r²SCAN+rVV10's high enthalpies offset.", "Hypothetical packings were off by 24% in 25 enthalpies and 15% in 6 temperatures, in rev-vdW-DF2. The worst temperature, ZrBr4's, was off by -44%.", "A second DFT program, our DFT code, repeated 44 early crystals' static energies on the same structures. It differed by a mean 1.5% in r²SCAN+rVV10, but was always lower in rev-vdW-DF2: by 4 to 7% for compounds with carbon, and by up to 18% for halides.", "In small crystals, 680 eV (six tested) or finer grids (five) moved the static energies by 0.6% at most. Another 3 Å on the least vacuum and the mesh's least repeat (eleven) moved them by up to 0.3%, or 2% in SbI3. A larger cell for the vibrations moved six crystals' entropies by up to 1.6%, and their lowest optical modes by up to 7%, but in 39 whose first cell had forces of over 0.04 eV/Å it moved the entropy by up to 6%, and in 17 of those a low mode by 10 to 58%. ", "For a random 30 early molecules of over 35 atoms, a longer search of the gas's shapes, from another seed, gained at most 0.6 kJ/mol (0.3% of the static energy). "], "spin": {"net_unpaired_electrons": "0", "about": "No other spin of the crystal's own molecule was calculated. The monomer's spin was chosen separately."}, "sublimation": [{"change": "Zr2(C12H22N2Si2)2(NMe2)4, crystal → Zr2(C12H22N2Si2)2(NMe2)4, gas", "static_energy_kJ_per_mol": {"rev-vdW-DF2": 202.9, "r²SCAN-D4": 179.0, "r²SCAN+rVV10": 209.1, "PBE0-D4": 171.0, "range": "38.1 kJ/mol, 20% of their mean size"}, "enthalpy_at_298_K_kJ_per_mol_guessed_as_2RT_less": {"rev-vdW-DF2": 198.0, "r²SCAN-D4": 174.1, "r²SCAN+rVV10": 204.1, "PBE0-D4": 166.1, "range": "38.0 kJ/mol, 20% of their mean size"}}, {"change": "1/2 Zr2(C12H22N2Si2)2(NMe2)4, crystal → ZrC16H34N4Si2 (the monomer), gas", "static_energy_kJ_per_mol": {"rev-vdW-DF2": 168.7, "r²SCAN-D4": 159.5, "r²SCAN+rVV10": 180.2, "PBE0-D4": 153.4, "range": "26.8 kJ/mol, 16% of their mean size"}, "enthalpy_at_298_K_kJ_per_mol_guessed_as_2RT_less": {"rev-vdW-DF2": 163.8, "r²SCAN-D4": 154.6, "r²SCAN+rVV10": 175.2, "PBE0-D4": 148.4, "range": "26.8 kJ/mol, 17% of their mean size"}}], "parts_of_the_first_static_energy_kJ_per_mol": {"parting_the_rigid_molecules_in_rev-vdW-DF2": 211.6, "their_relaxing_in_the_gas_in_rev-vdW-DF2": -8.6, "the_D4_term_of_r²SCAN-D4": 134.1, "the_D4_term_of_PBE0-D4": 208.5}, "in_rev-vdW-DF2": {"mean_bonds_Å": {"measured": {"Zr–N": 2.172, "Zr–C": 2.707, "Zr to Zr (bridged, and perhaps no bond)": 3.638}, "relaxed_crystal": {"Zr–N": 2.185, "Zr–C": 2.745, "Zr to Zr (bridged, and perhaps no bond)": 3.619}, "gas": {"Zr–N": 2.182, "Zr–C": 2.701, "Zr to Zr (bridged, and perhaps no bond)": 3.6}}, "crystal": {"density_g_per_cm3": 1.346, "short_contacts_between_molecules_Å": {"C···H": 2.8, "H···H": 2.25, "C···C": 3.53}, "space_group": "C2/c", "hall_symbol": "-C 2yc", "cell_Å_and_degrees": [25.406, 10.118, 18.49, 90.0, 116.786, 90.0], "fractional_sites": "Zr 0.5699 0.5407 0.0016; Si 0.7051 0.4893 0.1753; Si 0.1072 0.3450 0.9298; N 0.0918 0.9291 0.9262; N 0.6352 0.5598 0.1206; N 0.0979 0.2417 0.9992; N 0.9761 0.1148 0.9499; C 0.6174 0.8552 0.2303; C 0.6022 0.9509 0.1694; C 0.6272 0.7252 0.2144; C 0.5954 0.9161 0.0929; C 0.1523 0.9294 0.9369; C 0.0547 0.8463 0.8580; C 0.4649 0.7488 0.9712; C 0.7588 0.5993 0.1600; C 0.7293 0.4741 0.2872; C 0.7031 0.3168 0.1360; C 0.1749 0.4512 0.9839; C 0.1158 0.2374 0.8529; C 0.0424 0.4565 0.8700; C 0.6232 0.6884 0.1386; C 0.6054 0.7855 0.0748; C 0.9574 0.1119 0.8619; H 0.1217 0.3816 0.2900; H 0.5947 0.0533 0.1813; H 0.6390 0.6496 0.2614; H 0.5817 0.9910 0.0453; H 0.1719 0.8288 0.9500; H 0.1806 0.9949 0.9872; H 0.1544 0.9652 0.8817; H 0.0528 0.8836 0.8005; H 0.0091 0.8403 0.8504; H 0.0718 0.7437 0.8663; H 0.4171 0.7707 0.9429; H 0.9866 0.3242 0.9504; H 0.9827 0.2601 0.0373; H 0.7481 0.6096 0.0955; H 0.8044 0.5627 0.1930; H 0.7571 0.6991 0.1828; H 0.7355 0.5703 0.3177; H 0.7723 0.4226 0.3153; H 0.6977 0.4157 0.2997; H 0.7484 0.2862 0.1503; H 0.6759 0.3067 0.0702; H 0.6863 0.2462 0.1662; H 0.1825 0.5120 0.9399; H 0.6710 0.0185 0.0281; H 0.7144 0.8896 0.0172; H 0.1594 0.1895 0.8783; H 0.1117 0.2980 0.8010; H 0.0818 0.1594 0.8298; H 0.0029 0.3987 0.8310; H 0.0526 0.5198 0.8293; H 0.0299 0.5218 0.9074; H 0.9833 0.1819 0.8444; H 0.4102 0.6386 0.8274; H 0.9616 0.0119 0.8413"}, "gas": {"Zr2(C12H22N2Si2)2(NMe2)4": {"search": "The learned potential OrbMol-v2 relaxed 40 shaken starts, with any groups turned, and no other isomer tried. DFT relaxed the shape that it has in the crystal's start, and the potential's lowest. The first ended lower, by 1.4 kJ/mol.", "ligand_atoms_at_bonding_distance": "Zr has 2 C and 5 N (×2)", "dipole_D": 0.0, "structure_Å": "Zr 0.995 1.485 -0.212; Zr -0.995 -1.485 0.212; Si 3.538 1.798 -2.711; Si 2.784 3.278 2.406; Si -3.538 -1.798 2.711; Si -2.784 -3.278 -2.406; N -0.086 3.141 -0.783; N 0.086 -3.141 0.783; N 2.730 1.102 -1.329; N 2.499 2.022 1.225; N -2.730 -1.102 1.329; N -2.499 -2.022 -1.225; N 0.013 0.254 1.415; N -0.013 -0.254 -1.415; C 4.940 -1.349 0.460; C 4.904 -0.812 1.753; C -4.940 1.349 -0.460; C -4.904 0.812 -1.753; C 4.211 -0.742 -0.558; C 4.120 0.304 2.027; C -4.211 0.742 0.558; C -4.120 -0.304 -2.027; C 0.669 4.285 -1.279; C -1.513 3.399 -0.820; C -0.669 -4.285 1.279; C 1.513 -3.399 0.820; C 0.818 -0.365 2.485; C -0.818 0.365 -2.485; C 4.582 3.262 -2.145; C 4.693 0.598 -3.593; C 2.229 2.333 -3.951; C 4.569 3.855 2.269; C 1.625 4.709 2.027; C 2.443 2.776 4.197; C -4.582 -3.262 2.145; C -4.693 -0.598 3.593; C -2.229 -2.333 3.951; C -4.569 -3.855 -2.269; C -1.625 -4.709 -2.027; C -2.443 -2.776 -4.197; C 3.450 0.422 -0.323; C 3.365 0.945 1.019; C -3.450 -0.422 0.323; C -3.365 -0.945 -1.019; C -0.874 1.250 2.043; C 0.874 -1.250 -2.043; H 5.535 -2.240 0.249; H 5.478 -1.278 2.557; H -5.535 2.240 -0.249; H -5.478 1.278 -2.557; H 4.233 -1.156 -1.568; H 4.073 0.690 3.047; H -4.233 1.156 1.568; H -4.073 -0.690 -3.047; H 0.419 4.515 -2.335; H 1.755 4.097 -1.220; H 0.459 5.195 -0.683; H -1.791 4.251 -0.164; H -2.099 2.523 -0.497; H -1.849 3.652 -1.847; H -0.419 -4.515 2.335; H -1.755 -4.097 1.220; H -0.459 -5.195 0.683; H 1.791 -4.251 0.164; H 2.099 -2.523 0.497; H 1.849 -3.652 1.847; H 0.178 -0.932 3.187; H 1.354 0.411 3.062; H 1.576 -1.045 2.074; H -0.178 0.932 -3.187; H -1.576 1.045 -2.074; H -1.354 -0.411 -3.062; H 3.967 4.080 -1.738; H 5.186 3.672 -2.971; H 5.274 2.941 -1.349; H 5.551 0.308 -2.967; H 5.091 1.084 -4.499; H 4.172 -0.320 -3.910; H 2.676 3.000 -4.707; H 1.389 2.871 -3.488; H 1.817 1.461 -4.484; H 4.775 4.680 2.971; H 5.280 3.043 2.486; H 4.779 4.216 1.248; H 1.946 5.263 1.132; H 1.617 5.417 2.872; H 0.589 4.371 1.861; H 1.385 2.508 4.351; H 2.664 3.630 4.860; H 3.054 1.928 4.542; H -3.967 -4.080 1.738; H -5.186 -3.672 2.971; H -5.274 -2.941 1.349; H -5.551 -0.308 2.967; H -5.091 -1.084 4.499; H -4.172 0.320 3.910; H -2.676 -3.000 4.707; H -1.389 -2.871 3.488; H -1.817 -1.461 4.484; H -4.775 -4.680 -2.971; H -5.280 -3.043 -2.486; H -4.779 -4.216 -1.248; H -1.946 -5.263 -1.132; H -1.617 -5.417 -2.872; H -0.589 -4.371 -1.861; H -1.385 -2.508 -4.351; H -2.664 -3.630 -4.860; H -3.054 -1.928 -4.542; H -0.293 2.029 2.577; H -1.552 0.764 2.769; H -1.523 1.739 1.300; H 0.293 -2.029 -2.577; H 1.523 -1.739 -1.300; H 1.552 -0.764 -2.769"}, "ZrC16H34N4Si2 (the monomer)": {"search": "The learned potential OrbMol-v2 relaxed 40 shaken starts, with its groups turned and its ligands swung about the metal. DFT relaxed the shape that it has in the crystal's start, and the potential's lowest. They ended within 0.3 kJ/mol. A longer search with the potential, from another seed, then proposed a form. DFT relaxed that, which lowered it by 0.8 kJ/mol.", "net_unpaired_electrons": 0, "ligand_atoms_at_bonding_distance": "Zr has 2 C and 4 N", "dipole_D": 1.9, "structure_Å": "Zr 0.022 -0.511 0.864; Si 2.161 2.331 0.680; Si -0.749 -2.130 -2.201; N 1.256 -1.956 1.664; N 0.814 1.302 0.245; N -0.451 -0.757 -1.165; N -1.740 -0.266 1.888; C -1.733 3.252 -1.703; C -2.365 2.221 -2.409; C -0.700 2.951 -0.825; C -1.957 0.906 -2.228; C 2.512 -2.187 0.964; C 1.101 -2.831 2.811; C -2.466 -1.480 2.221; C 1.664 3.663 1.919; C 3.431 1.227 1.516; C 2.897 3.116 -0.859; C -2.536 -2.726 -2.098; C -0.296 -1.730 -3.982; C 0.349 -3.522 -1.576; C -0.230 1.632 -0.650; C -0.882 0.565 -1.377; C -2.533 0.935 2.073; H -2.052 4.288 -1.833; H -3.183 2.445 -3.097; H -0.223 3.753 -0.259; H -2.470 0.107 -2.767; H 2.590 -3.232 0.603; H 3.389 -1.986 1.612; H 2.594 -1.528 0.079; H 1.109 -3.901 2.514; H 0.154 -2.628 3.333; H 1.923 -2.692 3.542; H -3.409 -1.568 1.643; H -2.727 -1.529 3.298; H -1.860 -2.378 1.994; H 0.968 4.405 1.500; H 2.556 4.208 2.271; H 1.180 3.211 2.800; H 4.239 1.841 1.946; H 3.890 0.522 0.806; H 2.989 0.641 2.338; H 2.168 3.751 -1.384; H 3.233 2.340 -1.565; H 3.767 3.742 -0.603; H -2.671 -3.651 -2.684; H -2.807 -2.950 -1.053; H -3.259 -1.986 -2.474; H -0.907 -0.915 -4.397; H -0.433 -2.615 -4.625; H 0.760 -1.422 -4.050; H 0.181 -3.726 -0.506; H 1.416 -3.285 -1.711; H 0.138 -4.451 -2.131; H -2.821 1.073 3.135; H -3.468 0.902 1.477; H -1.966 1.824 1.755"}}}, "run_times": ["r²SCAN single point on a molecule, to choose its spin, in VASP (114 atoms): 155 s on 32 vCPUs (AMD EPYC).", "rev-vdW-DF2 relaxation of a crystal and its cell in VASP (228 atoms): 1,799 s on 32 vCPUs (AMD EPYC).", "single points on a crystal, up to r²SCAN+rVV10, in VASP (228 atoms): 1,467 s on 32 vCPUs (Intel Xeon).", "single points on a crystal, up to PBE0, in VASP (228 atoms): 10,235 s on 32 vCPUs (AMD EPYC).", "rev-vdW-DF2 single point on a molecule in its crystal's shape, in VASP (114 atoms): 432 s on 32 vCPUs (AMD EPYC).", "a search of a molecule's shapes, with the learned potential OrbMol-v2, 3 runs (57 to 114 atoms): 160 to 536 s each on 8 vCPUs (Intel Xeon).", "rev-vdW-DF2 relaxation of a molecule in VASP, 2 runs (114 atoms): 1,919 to 5,875 s each on 32 vCPUs (AMD EPYC, Intel Xeon).", "single points on a molecule, up to r²SCAN+rVV10, in VASP (114 atoms): 980 s on 32 vCPUs (AMD EPYC).", "single points on a molecule, up to PBE0, in VASP (114 atoms): 4,305 s on 32 vCPUs (AMD EPYC).", "r²SCAN single point on a molecule, to choose its spin, in VASP (57 atoms): 95 s on 16 vCPUs (AMD EPYC).", "rev-vdW-DF2 relaxation of a molecule in VASP, 3 runs (57 atoms): 1,333 to 2,565 s each on 16 vCPUs (AMD EPYC, Intel Xeon).", "single points on a molecule, up to r²SCAN+rVV10, in VASP (57 atoms): 774 s on 16 vCPUs (AMD EPYC).", "single points on a molecule, up to PBE0, in VASP (57 atoms): 692 s on 16 vCPUs (AMD EPYC)."]}